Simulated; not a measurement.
{"film": "amorphous In–Ga oxide (In:Ga = 3:1)", "defect": "two H in an oxygen vacancy", "method": "Plane-wave PAW DFT in VASP 6.6.1, with the potentials In_d, Ga_d_GW, Zn, O and H, at 450 eV, in a periodic amorphous cell of about 72 metal atoms, made self-consistent at the one k-point (¼, ¼, ¼). Each run begins with a rough one in PBEsol, which in a charged cell gives a BRMIX warning, as it starts from neutral atoms. Every run is a single point at a structure that r²SCAN relaxed in our DFT code, in a cell that a learned potential had quenched. A defect's structure is a minimum from a search about one site. It needn't be the lowest there, nor its charge the stable one. The cell has one defect for about 100 O, and a uniform background cancels any charge. Its O are matched to the perfect film's by the least movement, which also names any vacant site, and a distance from the defect is from the nearest of that site and its H. r²SCAN and LAK are meta-GGAs, and HSE06 is a screened hybrid. A quadrupole coupling, as NMR sees it, is C_Q = eQV_zz/h, where V_zz is the largest principal value in size of the electric field gradient at the nucleus, with the atoms at rest and no spin. η is that tensor's asymmetry, from 0 to 1, and near 1 the sign of C_Q means little. Q is 2.85783 for ²H, −25.58 for ¹⁷O, 772 for ¹¹⁵In, 107 for ⁷¹Ga and 122 for ⁶⁷Zn, in mb (Pyykkö, Mol. Phys. 116, 1328, 2018), the last good to 8%. The cores are frozen, so their polarisation is left out. The atoms described are any H, any hydroxyl's O, the nearest metal to any H on metal and, where electrons are trapped, the nearby metal or pair of metals whose spheres gain most s electrons in r²SCAN. Beside an H, those must also match the metals that hold the electrons in our DFT code. If that leaves no O or no metal, the most changed one is added, which is that within 4 Å whose 1s level the defect moves most, up or down. In, Ga and Zn count as bonded to O within 2.65, 2.35 and 2.5 Å, and to H within 2.45, 2.2 and 2.25, and H to O within 1.3.", "film's_making": "The film is modelled by 8 cubic, periodic and stoichiometric cells of 180 atoms, with no surface and no hydrogen of their own. A learned potential cooled each from a melt, at 10 K/ps from 1,900 to 700 K, at no pressure. r²SCAN relaxed the cells to zero pressure, though a cube keeps a shear stress of about 1 GPa, and aged them: it put a vacancy (neutral, and +2) or a proton at each O, or a hydride beside each metal atom, relaxed, undid that and relaxed again, and kept any form that was over 0.04 eV lower with no O–O or metal–metal bond. A wider search can still find lower ones. A sputtered or ALD film isn't made so, and its structure may differ.", "known_errors": "Against PySCF's r²SCAN with all electrons in 11 small molecules, the gradients at In, Ga and Zn were on average 10 to 12% too small with the usual potentials, and 2 to 4% with semicore ones, which free the next s and p shells. With either they were about 4% too small at O, and 3% too large at H. In four cells of amorphous InGaZnO₄, semicore potentials raised In's by 10%, Ga's by 9% and Zn's by 4%. No value here is corrected for that. In five defects' cells with the usual potentials, a cutoff of 600 eV or four k-points moved an element's in r²SCAN by under 1% on average. No larger cell was tried, and no second code has repeated a film.", "lab_check": "Against seven measured couplings of Zn, Ga and O in crystalline oxides and hydroxides, r²SCAN's median miss was 20%, which misses our bar of 15%, LAK's 20% and HSE06's 18%. r²SCAN's were 20 to 26% too small at three Ga, 43% at the one Zn, and up to 17% too large at three O. With semicore potentials, which we tried afterwards, its median miss was 18%. We found none at In or H, or in a film.", "series": "Quadrupole couplings: pairs of H in oxygen vacancies in amorphous In–Ga oxide (In:Ga = 3:1)", "cell": {"name": "cell 7, site 149", "atoms_with_no_defect": "In54 Ga18 O108", "side_Å": 13.26, "film's_density_g/cm³": 6.51}, "charge": "0", "hydrogen_is": "two H on metals", "metals_about_the_vacant_site_in_the_perfect_film": "In2Ga2", "atoms_within_4_Å_of_the_defect_or_described_below,_by_their_numbers_in_this_cell,_xyz_in_Å": "the vacant site: -1.79 -0.65 -0.26; H 179: 0.00 0.00 0.00; H 180: -2.16 -0.78 -0.23; Ga 62: 0.42 -0.36 -1.42; Ga 67: -2.80 -2.19 -0.12; O 148: 0.19 1.79 1.39; In 0: -1.78 0.99 1.36; O 140: 0.50 -2.25 0.93; O 127: -2.32 1.82 -0.45; In 43: -2.89 0.73 -2.14; O 85: -0.87 0.01 -2.66; O 88: -3.97 0.09 1.50; O 90: -1.95 -3.39 -1.20; O 128: 2.08 0.40 -1.81; O 115: -4.63 -2.24 -0.41; O 118: -3.02 -3.03 1.53; O 159: 0.83 -2.25 -1.79; Ga 71: 0.12 -1.58 2.57; O 96: -1.48 -0.57 2.75; O 100: -3.80 -0.94 -2.96; In 17: 2.35 -2.39 -0.23; In 38: -3.56 -1.48 2.91; Ga 65: -5.33 0.70 0.38; In 5: 1.61 1.34 2.89; O 102: -4.96 1.23 -1.36; Ga 63: -4.98 -2.18 -2.22; In 28: 0.87 3.59 0.64; In 23: -0.08 -4.06 -0.49; In 8: 3.50 1.52 -0.69; O 103: 3.35 1.45 1.34; O 75: 1.48 -0.70 3.56", "nuclei": [{"nucleus": "²H of atom 179", "is": "an H on metal", "neighbours_(and_how_many_O_each_metal_has)": "Ga at 1.53 Å (3 O), In at 2.45 Å (5 O); nearest O at 2.28 and 2.48 Å", "C_Q_MHz": {"r²SCAN": 0.091, "LAK": 0.095, "HSE06": 0.092}, "η": {"r²SCAN": 0.09, "LAK": 0.1, "HSE06": 0.1}}, {"nucleus": "²H of atom 180", "is": "an H on metal", "neighbours_(and_how_many_O_each_metal_has)": "Ga at 1.55 Å (3 O), In at 2.41 Å (5 O); nearest O at 2.61 and 2.65 Å", "C_Q_MHz": {"r²SCAN": 0.081, "LAK": 0.084, "HSE06": 0.081}, "η": {"r²SCAN": 0.14, "LAK": 0.13, "HSE06": 0.15}}, {"nucleus": "¹⁷O of atom 140", "is": "the most changed O within 4 Å", "neighbours_(and_how_many_O_each_metal_has)": "Ga at 1.81 Å (4 O), In at 2.19 Å (5 O), In at 2.37 Å (7 O)", "from_the_defect_Å": 2.48, "in_the_perfect_film": "Ga at 1.85 Å (4 O), Ga at 2.03 Å (5 O), In at 2.18 Å (6 O)", "moved_from_there_Å": 0.71, "in_the_perfect_film_in_r²SCAN": {"C_Q_MHz": -5.17, "η": 0.63}, "C_Q_MHz": {"r²SCAN": 5.43, "LAK": 5.26, "HSE06": 5.58}, "η": {"r²SCAN": 0.9, "LAK": 0.86, "HSE06": 0.92}}, {"nucleus": "⁷¹Ga of atom 62", "is": "the nearest metal to an H on metal", "neighbours": "O at 1.83, 1.87 and 1.96 Å; H at 1.53 Å; nearest metal In at 3.04 Å", "from_the_defect_Å": 1.53, "in_the_perfect_film": "O at 1.86, 1.98, 1.98, 1.98 and 2.03 Å; nearest metal In at 2.83 Å", "moved_from_there_Å": 0.66, "in_the_perfect_film_in_r²SCAN": {"C_Q_MHz": 24.1, "η": 0.56}, "C_Q_MHz": {"r²SCAN": 25.2, "LAK": 25.2, "HSE06": 25.9}, "η": {"r²SCAN": 0.97, "LAK": 0.97, "HSE06": 0.96}}, {"nucleus": "⁷¹Ga of atom 67", "is": "the nearest metal to an H on metal", "neighbours": "O at 1.82, 1.86 and 1.87 Å; H at 1.55 Å; nearest metal Ga at 3.03 Å", "from_the_defect_Å": 1.55, "in_the_perfect_film": "O at 1.81, 1.84, 1.85 and 1.86 Å; nearest metal Ga at 3.05 Å", "moved_from_there_Å": 0.06, "in_the_perfect_film_in_r²SCAN": {"C_Q_MHz": 12.1, "η": 0.73}, "C_Q_MHz": {"r²SCAN": 20.0, "LAK": 19.9, "HSE06": 20.5}, "η": {"r²SCAN": 0.93, "LAK": 0.93, "HSE06": 0.91}}], "other_atoms_within_4_Å": {"columns": "the atom (and its neighbours), its distance from the defect in Å, C_Q in MHz in the perfect film in r²SCAN, the same here in r²SCAN, LAK and HSE06, and η here in r²SCAN", "rows": ["O 148 (In3) 2.28 4.87 6.27 5.88 6.55 0.33", "In 0 (5 O and 2 H, was 6 O) 2.31 -180 -224 -225 -237 0.82", "O 127 (In3) 2.53 3.63 4.89 4.49 5.14 0.50", "In 43 (5 O, was 6 O) 2.55 -230 -218 -217 -230 0.94", "O 85 (In2Ga) 2.65 5.47 5.98 5.52 6.25 0.27", "O 88 (In3Ga) 2.66 -4.02 -4.16 -3.98 -4.27 0.40", "O 90 (In2Ga) 2.78 4.96 4.87 4.49 5.10 0.14", "O 128 (In2Ga, was In3Ga) 2.79 -4.21 4.99 4.64 5.22 0.46", "O 115 (InGa2) 2.88 3.79 3.67 3.41 3.88 0.32", "O 118 (In3Ga) 2.99 -3.12 -3.14 -2.99 -3.25 0.82", "O 159 (In2Ga2) 2.99 -2.63 3.16 3.02 3.25 0.67", "Ga 71 (4 O) 3.02 -9.5 -12.7 -12.9 -13.4 0.28", "O 96 (In3Ga) 3.03 -3.22 3.33 3.12 3.44 0.66", "O 100 (In2Ga) 3.19 6.45 6.50 6.00 6.75 0.47", "In 17 (5 O, was 6 O) 3.36 208 275 271 291 0.75", "In 38 (6 O) 3.51 -79 -82 -82 -86 0.89", "Ga 65 (4 O) 3.56 23.6 22.9 23.0 23.9 0.37", "In 5 (6 O) 3.57 149 192 189 204 0.74", "O 102 (In2Ga) 3.64 5.36 5.34 4.99 5.59 0.19", "Ga 63 (4 O) 3.73 -11.8 -10.9 -10.8 -11.3 0.47", "In 28 (5 O) 3.75 -238 -249 -246 -265 0.69", "In 23 (7 O, was 6 O) 3.82 206 -221 -219 -233 0.33", "In 8 (5 O, was 4 O) 3.88 -242 -304 -300 -321 0.38", "O 103 (In4) 3.89 -1.45 -1.90 -1.74 -2.06 0.51", "O 75 (In3Ga) 3.91 4.08 4.07 3.84 4.23 0.39"]}, "run_times": ["r²SCAN ground state, with core levels and field gradients, in VASP, 2 runs (180 to 181 atoms): 606 to 654 s each on 16 vCPUs (Intel Xeon).", "LAK ground state, with core levels and field gradients, in VASP (181 atoms): 656 s on 16 vCPUs (AMD EPYC).", "HSE06 ground state, with core levels and field gradients, in VASP (181 atoms): 3,169 s on 16 vCPUs (Intel Xeon)."]}